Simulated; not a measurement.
{"material": "amorphous SiO₂/largely crystalline HfO₂ with an oxide layer of 75% Sn and 25% Ca", "family": "dipole layers between amorphous silica and largely crystalline hafnia", "design": {"dopant": "Ca", "codopant": "Sn", "share": 75}, "added_cations_1e14_per_cm2": {"Ca": 1.81, "Sn": 5.44}, "method": "Learned potentials made this structure. NEP89 quenched the two films, and PET-MAD relaxed them, and then, with every mass set to 25 u, melted the middle of the stack at 5000 K, held it at 3200 K for 4.5 ps, cooled it to 1400 K in 9 ps and then to 100 K, and relaxed it. r²SCAN at 500 eV (PAW, Γ point, dipole correction) then relaxed it for up to 12 steps, towards 0.12 eV/Å. Atoms tagged 0 stayed where the potentials put them, and those tagged 2 moved as one body. The undoped stacks' and crystalline oxides' values were calculated beforehand in the DFT code, with the same PAW files. A threshold shift is the vacuum step of a blank, which is the same stack with a layer of HfO₂, less this stack's.", "check_against_measurements": "This method missed its check: for six elements, differences between mean shifts were 0.32 V off, where 0.25 was allowed and predicting no change gives 0.44. That supports a large change's direction, and not its size. The other quantities are unchecked. No measured shift was compared for Ca. No measured shift was compared for Sn.", "limits": "There is no silicon channel, gate metal or fixed charge, and the layer was put at the interface by hand. The potentials have no explicit long-range electrostatics. PET-MAD's energies favour large dipoles more than r²SCAN's do, so it probably exaggerates differences between layers. The slab's free faces can set its gap. The melt's height is fixed by an assumed volume for each oxide, which the added thickness mostly repeats.", "note": "This is one small glass. Its step scatters from glass to glass by 0.6 to 1.2 V, depending on the layer, so only the mean of many is a prediction. A state's shares are as the DFT code divides it among the atoms, and another division would give other shares.", "zero_of_the_shifts": "The blank only adds HfO₂ to HfO₂, which should shift nothing, yet its vacuum step lies 0.26 ± 0.05 V from that of the stack with no layer, for an unknown cause. So the zero of these shifts is unsure by about that much, and those from the blank were mostly more negative than the measured ones. This layer's mean shift is negative from the blank and positive from the stack with no layer, so the calculation doesn't show which way it moves a threshold.", "threshold_shift_of_all_cells_V": {"mean": -0.205, "standard_error": 0.081, "cells": 120, "mean_from_the_stack_with_no_layer": 0.043}, "r2SCAN": {"vacuum_step_hafnia_less_silica_eV": -1.293, "slab_gap_eV": 2.958, "highest_filled_state_shares": {"Si": 0.0, "O": 0.96, "Hf": 0.04, "Sn": 0.0, "Ca": 0.0}, "lowest_empty_state_shares": {"Si": 0.05, "O": 0.59, "Hf": 0.07, "Sn": 0.29, "Ca": 0.01}, "threshold_shift_V": -1.012, "largest_force_left_eV_per_angstrom": 0.039, "dopants": {"Ca": {"effective_coordination_number": 4.77, "oxygen_bond_angstrom": 2.315, "share_of_its_oxygens_on_Si": 0.11, "share_of_its_oxygens_on_Hf": 0.89}, "Sn": {"effective_coordination_number": 5.28, "oxygen_bond_angstrom": 2.045, "share_of_its_oxygens_on_Si": 0.68, "share_of_its_oxygens_on_Hf": 0.46}}, "Si_O_Si_bridges": 36, "oxygens_on_one_Si": 25, "O_O_bonds": 0}, "structure_from_the_learned_potentials": {"cell_angstrom": [10.5, 10.5, 29.0], "elements": "Si O Si Si Si O O Si O O Si O O O O O Si O Si O O O O Si O Si Si O O O O Si O O O Si Si Si O O O Si Si Si Si O Si O O O O O O Si O O Si O O O O O O O O O Si O O Si O O Hf Hf O O O O Hf O Hf O O O O O O O Hf O O O O Hf Hf O O O Hf Hf O O Hf Hf O O O Hf O O O O O O O Hf Hf O Hf O O O O O O O O Hf O Hf O Hf Hf O O Hf O Hf O Hf O Hf Hf O O Sn O O O O Sn Ca Sn O O O Sn O O O O Sn O Sn Ca O", "tags": "0001010000011000011101010110001101000011101101101010110000110100111010112122212111221112112122221221222122112211222122111122111212112112212211111111111111111111111111", "positions_angstrom": [[4.517, 4.554, 6.057], [3.075, 4.313, 6.75], [4.161, 9.939, 6.074], [4.305, 6.767, 13.386], [8.043, 7.101, 6.14], [4.534, 0.688, 10.026], [4.951, 3.144, 5.401], [3.866, 0.668, 8.555], [1.1, 3.578, 8.417], [8.564, 9.489, 8.506], [5.426, 1.963, 6.418], [0.164, 9.271, 12.128], [2.53, 2.081, 11.589], [9.339, 2.092, 8.145], [1.422, 2.11, 6.31], [8.844, 5.83, 5.543], [1.598, 0.598, 6.891], [4.402, 3.054, 12.843], [5.766, 0.49, 11.063], [8.93, 5.737, 15.506], [9.036, 8.365, 6.202], [4.283, 4.093, 10.468], [6.899, 2.22, 6.983], [8.623, 4.486, 14.245], [2.257, 0.732, 8.369], [4.619, 5.704, 10.572], [8.33, 9.628, 10.083], [7.51, 6.721, 7.637], [4.508, 1.939, 7.772], [8.569, 0.456, 6.248], [2.223, 4.682, 11.941], [10.05, 7.84, 11.703], [5.689, 4.797, 7.164], [1.822, 10.397, 13.691], [2.621, 10.382, 5.855], [6.006, 6.187, 7.936], [9.541, 4.578, 6.259], [8.461, 1.982, 6.764], [5.074, 6.047, 12.096], [5.76, 6.088, 9.518], [8.873, 8.208, 10.664], [9.264, 9.726, 7.038], [6.694, 8.029, 16.562], [2.156, 6.287, 11.571], [1.624, 3.633, 6.864], [6.736, 1.786, 11.477], [0.266, 10.308, 13.364], [5.227, 0.574, 5.603], [6.754, 9.819, 10.522], [0.638, 4.596, 6.0], [8.775, 5.635, 18.84], [5.017, 7.252, 7.215], [10.212, 1.378, 13.11], [0.992, 7.727, 16.942], [9.304, 4.631, 7.892], [4.519, 5.859, 5.066], [5.155, 7.275, 5.589], [0.322, 10.137, 7.083], [7.0, 1.072, 14.407], [9.905, 9.603, 14.573], [6.736, 7.377, 5.205], [4.277, 5.746, 14.64], [4.384, 8.617, 5.168], [4.37, 9.854, 7.714], [0.716, 6.866, 11.13], [9.732, 3.424, 10.362], [3.304, 3.5, 11.632], [8.979, 3.137, 5.742], [3.205, 6.482, 10.323], [10.008, 3.449, 8.777], [9.13, 0.419, 10.616], [8.744, 3.26, 15.432], [3.648, 2.928, 22.414], [2.009, 2.702, 19.722], [8.891, 1.517, 21.928], [3.65, 1.555, 23.888], [1.901, 4.045, 22.111], [3.989, 4.184, 17.032], [0.149, 2.931, 22.409], [6.925, 4.076, 17.253], [5.126, 7.222, 19.571], [0.09, 2.731, 20.317], [5.397, 1.517, 21.928], [3.646, 6.815, 23.859], [1.48, 9.194, 17.374], [5.526, 5.326, 19.401], [3.264, 6.707, 18.327], [1.903, 9.302, 22.1], [5.672, 3.432, 19.2], [0.249, 1.324, 15.994], [7.149, 4.376, 23.932], [7.232, 2.902, 20.229], [3.645, 4.373, 23.934], [0.152, 8.185, 22.38], [5.397, 5.523, 23.498], [8.897, 4.042, 22.117], [7.017, 7.809, 20.285], [3.654, 9.611, 23.918], [8.901, 0.261, 23.506], [7.309, 2.088, 16.374], [5.396, 4.043, 22.122], [0.151, 4.376, 23.927], [7.151, 8.182, 22.384], [10.093, 10.334, 16.964], [0.148, 6.815, 23.852], [5.394, 6.77, 21.906], [3.364, 7.891, 20.359], [0.503, 2.912, 14.855], [5.406, 9.3, 22.103], [1.901, 6.775, 21.902], [2.395, 2.609, 14.591], [5.828, 1.64, 17.847], [7.146, 1.557, 23.889], [0.153, 9.613, 23.918], [0.15, 1.556, 23.879], [8.792, 7.398, 19.556], [3.653, 8.183, 22.381], [7.146, 6.816, 23.86], [8.934, 1.606, 19.769], [3.929, 2.959, 20.232], [8.06, 0.293, 16.919], [7.397, 8.182, 15.093], [8.893, 6.772, 21.902], [7.155, 9.612, 23.923], [7.59, 0.132, 19.855], [4.201, 0.473, 14.884], [1.891, 4.612, 19.131], [1.9, 5.523, 23.49], [6.966, 4.846, 14.24], [7.146, 2.929, 22.415], [0.192, 7.844, 20.227], [5.726, 9.87, 14.393], [8.898, 5.523, 23.492], [4.945, 9.194, 18.901], [1.772, 6.838, 15.847], [5.404, 0.261, 23.507], [1.904, 1.519, 21.926], [6.512, 10.221, 18.351], [8.901, 9.3, 22.1], [1.904, 0.261, 23.504], [10.152, 0.263, 18.865], [1.84, 6.563, 19.813], [9.15, 4.492, 17.288], [2.464, 1.45, 18.358], [9.93, 8.136, 16.584], [3.2, 1.218, 13.296], [2.767, 7.053, 12.866], [5.631, 2.93, 15.329], [5.011, 8.166, 13.729], [5.894, 6.69, 16.894], [8.987, 2.086, 11.594], [2.762, 9.834, 19.087], [9.261, 7.646, 14.774], [9.376, 7.048, 12.953], [8.134, 3.409, 12.844], [7.633, 8.337, 17.885], [2.337, 5.3, 17.101], [0.687, 6.599, 18.092], [0.682, 4.137, 16.573], [10.182, 4.382, 13.736], [5.755, 9.373, 16.407], [6.296, 2.778, 13.382], [8.848, 2.646, 17.965], [5.599, 4.945, 15.885], [3.664, 1.956, 16.465], [4.999, 0.199, 12.483]]}, "structure_after_r2SCAN": {"cell_angstrom": [10.5, 10.5, 29.0], "elements": "Si O Si Si Si O O Si O O Si O O O O O Si O Si O O O O Si O Si Si O O O O Si O O O Si Si Si O O O Si Si Si Si O Si O O O O O O Si O O Si O O O O O O O O O Si O O Si O O Hf Hf O O O O Hf O Hf O O O O O O O Hf O O O O Hf Hf O O O Hf Hf O O Hf Hf O O O Hf O O O O O O O Hf Hf O Hf O O O O O O O O Hf O Hf O Hf Hf O O Hf O Hf O Hf O Hf Hf O O Sn O O O O Sn Ca Sn O O O Sn O O O O Sn O Sn Ca O", "tags": "0001010000011000011101010110001101000011101101101010110000110100111010112122212111221112112122221221222122112211222122111122111212112112212211111111111111111111111111", "positions_angstrom": [[4.517, 4.554, 6.057], [3.075, 4.313, 6.75], [4.161, 9.939, 6.074], [4.237, 6.748, 13.367], [8.043, 7.101, 6.14], [4.537, 0.678, 10.02], [4.951, 3.144, 5.401], [3.866, 0.668, 8.555], [1.1, 3.578, 8.417], [8.564, 9.489, 8.506], [5.426, 1.963, 6.418], [0.142, 9.202, 12.127], [2.54, 2.038, 11.561], [9.339, 2.092, 8.145], [1.422, 2.11, 6.31], [8.844, 5.83, 5.543], [1.598, 0.598, 6.891], [4.387, 3.017, 12.836], [5.75, 0.458, 11.066], [8.838, 5.745, 15.486], [9.036, 8.365, 6.202], [4.283, 4.071, 10.467], [6.899, 2.22, 6.983], [8.572, 4.471, 14.242], [2.257, 0.732, 8.369], [4.579, 5.69, 10.556], [8.315, 9.604, 10.082], [7.51, 6.721, 7.637], [4.508, 1.939, 7.772], [8.569, 0.456, 6.248], [2.203, 4.629, 11.926], [10.0, 7.787, 11.698], [5.689, 4.797, 7.164], [1.801, 10.347, 13.66], [2.621, 10.382, 5.855], [6.006, 6.187, 7.936], [9.541, 4.578, 6.259], [8.461, 1.982, 6.764], [5.025, 6.064, 12.074], [5.729, 6.086, 9.512], [8.844, 8.174, 10.643], [9.264, 9.726, 7.038], [6.629, 8.033, 16.555], [2.104, 6.23, 11.552], [1.624, 3.633, 6.864], [6.719, 1.748, 11.491], [0.243, 10.272, 13.338], [5.227, 0.574, 5.603], [6.74, 9.792, 10.516], [0.638, 4.596, 6.0], [8.712, 5.657, 18.863], [5.017, 7.252, 7.215], [10.2, 1.345, 13.086], [0.935, 7.75, 16.953], [9.304, 4.631, 7.892], [4.519, 5.859, 5.066], [5.155, 7.275, 5.589], [0.322, 10.137, 7.083], [6.942, 1.057, 14.416], [9.874, 9.597, 14.552], [6.736, 7.377, 5.205], [4.198, 5.69, 14.588], [4.384, 8.617, 5.168], [4.37, 9.854, 7.714], [0.644, 6.779, 11.141], [9.715, 3.398, 10.361], [3.301, 3.463, 11.618], [8.979, 3.137, 5.742], [3.146, 6.432, 10.298], [10.008, 3.449, 8.777], [9.12, 0.38, 10.642], [8.687, 3.254, 15.436], [3.49, 2.992, 22.463], [1.881, 2.708, 19.76], [8.733, 1.581, 21.977], [3.492, 1.619, 23.937], [1.743, 4.11, 22.16], [3.93, 4.198, 17.062], [-0.009, 2.995, 22.458], [6.849, 4.098, 17.226], [5.005, 7.236, 19.703], [-0.046, 2.788, 20.365], [5.238, 1.581, 21.977], [3.488, 6.879, 23.908], [1.41, 9.227, 17.372], [5.497, 5.37, 19.42], [3.204, 6.675, 18.444], [1.745, 9.366, 22.149], [5.529, 3.472, 19.198], [0.185, 1.347, 16.02], [6.99, 4.44, 23.981], [7.069, 2.934, 20.249], [3.487, 4.437, 23.983], [-0.007, 8.25, 22.429], [5.238, 5.588, 23.546], [8.739, 4.107, 22.166], [6.892, 7.856, 20.335], [3.496, 9.676, 23.967], [8.743, 0.325, 23.554], [7.238, 2.095, 16.395], [5.238, 4.107, 22.171], [-0.008, 4.44, 23.976], [6.993, 8.246, 22.433], [10.029, 10.364, 17.0], [-0.01, 6.879, 23.901], [5.236, 6.834, 21.955], [3.205, 7.97, 20.407], [0.458, 2.931, 14.88], [5.248, 9.364, 22.152], [1.742, 6.839, 21.95], [2.332, 2.57, 14.561], [5.744, 1.639, 17.864], [6.988, 1.622, 23.938], [-0.006, 9.677, 23.967], [-0.008, 1.621, 23.928], [8.66, 7.398, 19.625], [3.494, 8.247, 22.43], [6.988, 6.88, 23.909], [8.811, 1.674, 19.802], [3.792, 3.045, 20.268], [7.996, 0.3, 16.932], [7.348, 8.238, 15.091], [8.734, 6.836, 21.951], [6.997, 9.676, 23.972], [7.528, 0.146, 19.854], [4.152, 0.464, 14.89], [1.758, 4.627, 19.17], [1.742, 5.588, 23.539], [6.91, 4.798, 14.2], [6.988, 2.993, 22.464], [0.043, 7.872, 20.274], [5.669, 9.845, 14.404], [8.74, 5.587, 23.542], [4.89, 9.161, 18.927], [1.765, 6.841, 15.914], [5.245, 0.325, 23.556], [1.746, 1.583, 21.975], [6.444, 10.218, 18.363], [8.743, 9.364, 22.15], [1.746, 0.325, 23.553], [10.082, 0.36, 18.878], [1.71, 6.601, 19.88], [9.048, 4.528, 17.298], [2.41, 1.49, 18.392], [9.876, 8.141, 16.575], [3.161, 1.184, 13.284], [2.704, 7.021, 12.836], [5.559, 2.921, 15.33], [4.94, 8.137, 13.755], [5.843, 6.678, 16.788], [8.968, 2.058, 11.59], [2.729, 9.851, 19.062], [9.197, 7.66, 14.769], [9.277, 7.043, 12.951], [8.118, 3.359, 12.851], [7.556, 8.313, 17.895], [2.275, 5.312, 17.189], [0.628, 6.662, 18.132], [0.617, 4.167, 16.588], [10.134, 4.389, 13.75], [5.682, 9.373, 16.424], [6.274, 2.752, 13.391], [8.737, 2.686, 17.98], [5.525, 4.935, 15.843], [3.594, 1.961, 16.464], [4.97, 0.151, 12.476]]}, "run_times": ["melt and quench of 2 cells with the learned potential PET-MAD, 64 runs (166 atoms): 2,030 to 5,473 s each on 4 vCPUs (AMD EPYC, Intel Xeon).", "r²SCAN relaxation, 126 runs (166 atoms): 122 to 878 s each on 16 vCPUs (AMD EPYC, Intel Xeon).", "HSE06 single point, 4 runs (166 atoms): 543 to 712 s each on 16 vCPUs (AMD EPYC, Intel Xeon)."]}